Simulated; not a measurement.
{"formula": "Ca2Au3Sn", "space_group": "Fmmm", "property": "plasma frequency and Fermi velocity", "method": {"name": "r²SCAN", "program": "The DFT code and BoltzTraP2 26.3.1", "known_error": "In our tests on 28 metals, its plasma frequencies missed the measured ones by 13% in the median and were mostly too high, most of all in the magnets Fe and FeSn, at 1.7 and 2.6 times the measured."}, "notes": ["BoltzTraP2 interpolated the bands from 861 irreducible k-points. The sums over the Fermi surface are at 300 K, without spin–orbit coupling. The plasma frequency is Drude's, unscreened. All electrons are taken to have one mean free path λ, which isn't calculated. Correlations that make electrons heavier are left out."], "values": {"plasma_frequency_eV": 4.56, "rms_fermi_velocity_1e5_m_per_s": 8.33, "resistivity_times_mean_free_path_1e-16_ohm_m2": 21.1, "lowest_plasma_frequency_eV": 3.82, "highest_plasma_frequency_eV": 5.46, "resistivity_times_mean_free_path_along_best_axis_1e-16_ohm_m2": 14.1, "resistivity_times_mean_free_path_along_worst_axis_1e-16_ohm_m2": 30.5}, "structure": {"cell": {"a": 7.226, "b": 9.443, "c": 16.425}, "sites": [["Ca", "8f", 0.25, 0.25, 0.25], ["Ca", "8g", 0.2379, 0, 0], ["Au", "8i", 0, 0, 0.1681], ["Au", "16m", 0, 0.248, 0.4165], ["Sn", "8i", 0, 0, 0.3346]], "relaxed_in": "r²SCAN", "starting_structure": "a calculated one from the Alexandria database"}, "ground_state": {"method": "r²SCAN", "program": "dft", "energy_above_hull_meV_per_atom": 58, "magnetic_order": "none"}, "notes_on_the_results": {"notes": ["The plasma frequency is 5.46 eV along a, 4.23 along c and 3.82 along b, with a root mean square of 4.56. On their own k-mesh, these sums have 0.27 states per eV and atom at the Fermi level.", "The resistivity times λ is 14.1 × 10⁻¹⁶ Ω m² along a, 25.8 along c and 30.5 along b, with a harmonic mean of 21.1."]}, "run_times": {"this_property": ["r²SCAN single point with band energies, 7 runs (12 atoms, 189 k-points): from 7 s (bands at 56 k-points) to 63 s (bands at 861 k-points) on 16 vCPUs, summing to 4.2 min.", "BoltzTraP2, band interpolation and Boltzmann transport, 4 runs (12 atoms): from 7 s (6 bands, 56 irreducible k-points) to 15 s (7 bands, 861 irreducible k-points) on 4 vCPUs (AMD EPYC), summing to 43 s.", "Together these used 70 vCPU-minutes."]}}